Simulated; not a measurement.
{"film": "amorphous In–Zn oxide (In:Zn = 1:1)", "defect": "one added F", "series": "Added F atoms in amorphous In–Zn oxide (In:Zn = 1:1), from site to site", "method": "Plane-wave PAW DFT in our DFT code, at the one k-point (¼, ¼, ¼) and at the film's own fixed lattice. r²SCAN found the structures, with the middle of a smooth cutoff at 330 eV in the searches and then at 540 eV. HSE06, DD-PBE0 and HISS are single points at those structures, at 510 eV. DD-PBE0 has 1/ε∞ = 0.248 of exact exchange, by the film's calculated ε∞, and HISS is a double range-separated hybrid. An even number of electrons was relaxed without spin, and then tested for a lower magnetic state in r²SCAN, but not in the hybrids. \"HSE06, relaxed\" is no single point, but has each structure converged again in HSE06. At each charge DFT relaxed starting structures about the site. Where a first round of those gave a form of the wanted sort, with an even number of electrons, a learned potential proposed more. The lowest form of that sort was taken, which needn't be the lowest in the cell. Where hops were searched, it then settled, step by step, into any lower minimum that it reaches with its charge kept, either over less than 0.2 eV or, if that minimum is no hop away, by a way no higher than its lowest hop. The film wasn't annealed about it. Only the ion F⁻ was searched, between the film's atoms or in the place of an O that it pushes out. The first starts lay within about 3.5 Å of the chosen O, and were followed wherever they relaxed to. A formation energy has the Fermi level at the same method's conduction edge, counts F from ½F₂ at rest, and has Kumagai and Oba's correction for a charge's images. The edges are from a 2×2×2 mesh through Γ. Electrons that spread over more than a quarter of the atoms are the band's, and give no value. Atoms' charges and spins, lengths and harmonic wavenumbers are r²SCAN's, the last with all but the defect's own atoms held. A free energy adds the ideal gases, those atoms' modes and an O₂'s spin states, less the chosen O's three modes for each O of the film that those atoms include or replace, and no other change in the film's vibrations or edges. To see whether the glass itself had relaxed, each of r²SCAN's forms was undone and relaxed, which can miss a gain. A form one hop away wasn't, and may include one. It's the end of a hop that was recorded, and others may end lower. In, Ga and Zn count as bonded to O, F or N within 2.65, 2.35 and 2.5 Å, and to Cl within 0.35 more. Two anions are bonded within 2.1 Å, or 2.3 with Cl. A metal's count of O leaves out an added O₂. Its bond to O is broken or made if it passes that length by 0.15 Å on both sides. Coordinates are in Å from the middle of the defect's anions, or from the O that has most of a lone hole, as are a form's distances to the chosen site and to other forms. The film's change leaves out any atom that is added or taken out, with its bonds.", "film's_making": "The film is modelled by 7 cubic, periodic and stoichiometric cells of 162 atoms, with no surface and no hydrogen of their own. A learned potential cooled each from a melt, at 10 K/ps from 1,900 to 700 K, at no pressure. 5 more of this film's cells were dropped for beginning to crystallise. r²SCAN relaxed the cells to zero pressure, though a cube keeps a shear stress of about 1 GPa, and aged them: it put a vacancy (neutral, and +2) or a proton at each O, or a hydride beside each metal atom, relaxed, undid that and relaxed again, and kept any form that was over 0.04 eV lower with no O–O or metal–metal bond. A wider search can still find lower ones. A sputtered or ALD film isn't made so, and its structure may differ.", "known_errors": "At 30 sites of ten such defects in three compositions, r²SCAN's search was repeated with up to twice the starts and other random shakes. Of their 55 forms, 51 kept their energy within 0.05 eV. The other four differed by 0.3 to 0.5 eV (20 to 35% of r²SCAN's mean gap), two each way, so a search can miss a lower form. In cells four times as large, relaxed again in r²SCAN at the lower cutoff and with no new search, 55 formation energies moved by 0.13 eV, and 39 levels by 0.12 (root mean squares; both about 9% of that gap). Those of charged added O, of two holes and of two trapped electrons moved by up to 0.5. At the same structures, 16 r²SCAN levels differed in VASP by 0.04 eV, and 47 formation energies by 0.08 (root mean squares; 3 and 6% of that gap).", "lab_check": "No energy or level of this defect in an amorphous film was compared with a measurement, so those and their trends with composition are unchecked. In crystals, the enthalpies of making ZnF₂ and GaF₃ from their metals' oxides and F₂, with O₂ given off, were compared with measured ones, at 298 K and with r²SCAN's harmonic modes. HSE06's were 2.5% off (0.05 eV for each F; a root mean square), within our bar of 0.2 eV, r²SCAN's and DD-PBE0's 3%, and HISS's 6%. HSE06's gap of amorphous InGaZnO₄ is 21% under measured ones, and DD-PBE0's and HISS's are 8 to 9% over.", "cell": {"atoms": "In36 Zn36 O90", "side_Å": 12.76, "film's_density_g/cm³": 6.32}, "site": "cell 4, site 126, an O that was chosen at random, apart from its cell's others", "cell's_gap_eV": {"r²SCAN": 0.91, "HSE06": 1.94, "DD-PBE0": 2.61, "HISS": 2.85, "HSE06, relaxed": 2.01}, "calculated_static_permittivity_in_the_correction": 14.6, "charges": [{"charge": "−1", "starting_structures": "45", "it_is": "a fluoride ion", "its_anions": [{"atom": "F", "its_metals_(and_how_many_O_each_has)": "Zn at 2.15 Å (4 O), In at 2.17 Å (5 O), Zn at 2.29 Å (4 O), Zn at 2.42 Å (4 O)", "Bader_charge_e": -0.8}], "from_the_chosen_site_Å": 5.41, "film's_change": {"furthest_move": "O by 1.09 Å", "move_over_0.5_Å": "1 O", "bonds_broken": "1 Zn–O", "bonds_made": "2 Zn–O"}, "atoms_within_3.5_Å_xyz": "F 0.00 0.00 0.00; Zn 0.94 -0.69 -1.80; In 0.24 -1.75 1.26; Zn 1.34 1.80 -0.43; Zn -1.36 1.94 0.52; O 0.49 2.23 1.26; O 0.33 -2.45 -0.88; O 2.51 0.39 -1.03; O -1.98 -1.66 0.97; O 0.35 1.80 -2.20; O -2.47 1.15 -1.04; O -0.06 -0.38 2.92; O -0.74 -0.86 -2.96; Zn -3.16 -0.60 -0.44; O 2.35 -2.11 1.07", "its_own_atoms'_wavenumbers_cm⁻¹": [357, 277, 207], "formation_energy_eV": {"r²SCAN": -2.79, "HSE06": -2.69, "DD-PBE0": -2.99, "HISS": -3.29, "HSE06, relaxed": -2.7}, "of_which_the_images'_correction_in_r²SCAN_eV": 0.08, "to_add_for_a_free_energy_eV": {"against": "1 bar of F₂", "100 °C": 0.32, "250 °C": 0.45}}], "note_on_the_runs": "A run of rough relaxations has up to four, with the time of all and the steps of the longest.", "run_times": ["rough r²SCAN relaxations of a search, in our DFT code, 13 runs (162 to 163 atoms): 63 to 906 s each on 4 vCPUs (AMD EPYC, Intel Xeon).", "relaxations with a learned potential, and not DFT (163 atoms): 6 s on one shared H100.", "r²SCAN relaxation and single point, in our DFT code (163 atoms): 299 s on 8 vCPUs (AMD EPYC 9755).", "single points in HSE06, DD-PBE0, HISS, with the search for lower states, in our DFT code (163 atoms): 40 s on one H100.", "HSE06 relaxation and single point, in our DFT code (163 atoms): 21 s on one H100.", "r²SCAN force constants by finite differences, in our DFT code, 2 runs (162 to 163 atoms): 260 to 314 s each on 8 vCPUs (AMD EPYC, AMD EPYC 9755).", "the molecule F₂ in each method, with its modes, in our DFT code (2 atoms): 193 s on 8 vCPUs (Intel Xeon).", "rough r²SCAN relaxations of a search, in our DFT code (162 atoms): 11 s on one H200.", "r²SCAN relaxation and single point, in our DFT code (162 atoms): 17 s on one H200.", "single points in HSE06, DD-PBE0, HISS, with the search for lower states, in our DFT code (162 atoms): 47 s on one H200.", "HSE06 relaxation and single point, in our DFT code (162 atoms): 29 s on one H200.", "single points in r²SCAN, HSE06, DD-PBE0, HISS, with the search for lower states, in our DFT code (162 atoms): 127 s on one H200.", "single points in HSE06, with the search for lower states, in our DFT code (162 atoms): 40 s on one H200."]}